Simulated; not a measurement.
{"formula": "Y3PtGa3Ge2", "space_group": "P-62m", "property": "electric field gradients and quadrupole couplings", "method": {"name": "r²SCAN", "program": "dft", "known_error": "These runs use's own PAW data, which differ from the ground state's."}, "notes": ["The gradients are for atoms at rest. Vzz is the tensor's principal value of largest size. A coupling is the size of eQVzz/h, for the isotope's tabulated quadrupole moment Q (Stone, IAEA, INDC(NDS)-0833, 2021).", "Spin–orbit coupling is left out, which can move the gradients at and beside Pt. In our tests it moved some heavy elements' by next to nothing, and Bi's in Bi₂Se₃ by over half.", "We haven't compared a gradient at Pt with measurement, so the known error doesn't cover it."], "caution": "Some of these results are doubtful; see the notes after them.", "values": {"sites": {"Y": {"Vzz_1e21_V_per_m2": -1.58, "asymmetry": 0.21}, "Pt": {"Vzz_1e21_V_per_m2": -1.14, "asymmetry": 0.0, "Vzz_axis": "along c"}, "Ga": {"Vzz_1e21_V_per_m2": -6.77, "asymmetry": 0.08, "isotope": "69Ga", "quadrupole_coupling_size_MHz": 28.0, "highest_NQR_line_MHz": 14.0}, "Ge": {"Vzz_1e21_V_per_m2": -13.0, "asymmetry": 0.0, "isotope": "73Ge", "quadrupole_coupling_size_MHz": 61.7, "highest_NQR_line_MHz": 10.3}}}, "structure": {"cell": {"a": 7.002, "c": 4.206}, "sites": [["Y", "3f", 0.4122, 0, 0], ["Pt", "1a", 0, 0, 0], ["Ga", "3g", 0.7658, 0, 0.5], ["Ge", "2d", "1/3", "2/3", 0.5]], "relaxed_in": "r²SCAN", "starting_structure": "a calculated one from the Alexandria database"}, "ground_state": {"method": "r²SCAN", "program": "dft", "energy_above_hull_meV_per_atom": 12, "magnetic_order": "none"}, "notes_on_the_results": {"notes": ["By Löwdin's projections in the DFT code, Pt's d orbitals hold 8.92 electrons, and dxy + dx²−y² − (dxz + dyz)/2 − dz² is +0.10, with z along the axis of Vzz. These counts move charge from anions to cations, so they compare only between sites with like neighbours, and to about 0.03 electron. A positive imbalance makes Vzz more positive, but uneven p orbitals, which aren't counted, often outweigh it.", "The gradient at Pt is what is left of large parts that cancel.", "At Y, Ga and Ge, a coarser mesh of k-points may change the gradient by up to a quarter, or by 0.04 × 10²¹ V/m² where it is small."]}, "run_times": {"this_property": ["r²SCAN single point with electric field gradients (9 atoms, 2,880 k-points): 69 s on 4 vCPUs (Intel Xeon).", "r²SCAN single point with electric field gradients on a coarser k-mesh as a check (9 atoms, 1,215 k-points): 71 s on 4 vCPUs (Intel Xeon).", "r²SCAN single point (9 atoms, 588 k-points): 29 s on 4 vCPUs (AMD EPYC).", "Together these used 11 vCPU-minutes."]}}